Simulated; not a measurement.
{"material": "amorphous C₈₀Si₂₀ at 2.629 g/cm³", "family": "covalent amorphous films", "design": {"base": "C", "second": "Si", "second_percent": 20, "third": null, "third_percent": 0, "fourth": null, "fourth_percent": 0, "packing": 89}, "nominal_atomic_percent": {"C": 80.0, "Si": 20.0}, "method": "One cell of this glass, which learned potentials quenched from the melt and DFT then relaxed. One cell's values scatter about the glass's. Springs hindered gas molecules from forming while it was hot, and where there is Si they also hinder any O from bonding to C or H. The density is an input. So fast a quench leaves far more dangling bonds than a real film has, and the composition may really crystallise or unmix. VASP then calculated the cells in r²SCAN+rVV10 at one k-point, without spin. A learned potential proposes how the ions follow a strain or a field, and directions in which it slides are pinned. That can leave one cell's modulus a fifth too high. The moduli are Voigt's averages, an upper bound. Neighbours are counted within 0.4 Å of the sum of their covalent radii but not across four-membered rings, and their means are over the atoms other than hydrogen. The mean bond length averages each kind of bond's median, and leaves out bonds to hydrogen. The formation energy is from the elements' crystals and molecules, with no correction. The electrons' responses are plain r²SCAN's. The spectrum is of independent electrons on a finer mesh, with the empty bands raised by HSE06's shift. The index is at 633 nm, from ε∞ in a finite field, with that spectrum's dispersion.", "check_against_measurements": {"summary": "Against measurements on deposited films, at their measured densities, this method's mean error, and its root-mean-square error in a change, were: Young's modulus 15% high and 31% (9 cases, and 4 with no value); index 31% high and 76% (10 cases, and 7 with no value); dielectric constant κ 4% low and 23% (13 cases, and 1 with no value). Over amorphous materials of all sorts, they were 1% high and 2% for 50 bond lengths, and 1% high and 13% for 53 coordination numbers. The index did no better than predicting no change. No formation energy or thermal conductivity was compared.", "properties": {"Young's modulus": {"bar": "missed, with an error in a change of 31%, against a bar of 22% and 143% for predicting no change", "least_change_taken_as_resolved": "37%"}, "dielectric constant κ": {"bar": "missed, with an error in a change of 23%, against a bar of 15% and 40% for predicting no change", "least_change_taken_as_resolved": "27%"}, "mean bond length": {"bar": "missed, with an error in a change of 2.7% among films, against a bar of 2% and 22% for predicting no change", "least_change_taken_as_resolved": "4%"}, "mean coordination number": {"bar": "missed, with an error in a change of 13% (15% among films), against a bar of 10% and 69% for predicting no change", "least_change_taken_as_resolved": "17%"}}, "failed": {"refractive index": "an error in a change of 76%, against a bar of 3.5% and 18% for predicting no change"}}, "atoms_in_the_cell": {"C": 80, "Si": 20}, "density_g_per_cm3": 2.629, "youngs_modulus_gpa": 304.866, "mean_coordination": 3.44, "mean_bond_length_angstrom": 1.668, "formation_energy_ev_per_atom": 0.5, "pressure_gpa": -3.309, "bulk_modulus_gpa": 181.215, "shear_modulus_gpa": 124.985, "failures": [], "structure_from_the_learned_potential": {"cubic_cell_side_angstrom": 9.871, "positions_angstrom": {"C": [[7.934, 5.918, 6.676], [2.163, 8.948, 1.988], [5.85, 5.646, 7.854], [0.637, 9.531, 7.566], [4.936, 4.705, 3.402], [8.704, 2.634, 8.411], [5.131, 8.73, 1.487], [6.554, 5.989, 9.054], [4.116, 7.119, 3.949], [8.702, 6.162, 5.473], [2.459, 9.094, 5.678], [8.737, 2.965, 6.167], [7.581, 8.16, 4.953], [5.874, 5.817, 5.324], [3.486, 8.86, 8.519], [4.423, 4.031, 5.906], [7.352, 1.682, 4.261], [8.854, 6.727, 3.025], [6.23, 8.225, 5.259], [6.55, 5.804, 6.652], [2.417, 0.1, 0.832], [2.964, 5.984, 1.935], [6.618, 6.216, 4.051], [8.313, 8.297, 0.238], [6.717, 9.501, 7.253], [0.449, 6.814, 0.274], [2.745, 2.342, 5.165], [8.782, 6.744, 0.4], [9.463, 3.182, 7.37], [3.592, 3.478, 8.673], [9.176, 9.543, 7.99], [0.931, 3.745, 7.236], [0.012, 8.954, 5.229], [7.999, 6.121, 9.062], [7.985, 6.782, 4.271], [0.434, 7.164, 3.311], [2.84, 6.247, 6.921], [8.673, 5.883, 7.866], [7.439, 3.902, 1.187], [8.337, 6.208, 1.852], [0.171, 6.112, 5.614], [7.258, 5.127, 1.974], [5.493, 7.116, 4.618], [0.274, 3.816, 1.14], [1.128, 9.448, 2.956], [9.167, 2.299, 9.801], [5.755, 8.999, 6.361], [4.048, 2.61, 5.806], [5.002, 4.732, 4.932], [8.929, 0.832, 0.422], [3.899, 5.904, 3.105], [3.066, 3.19, 1.552], [8.739, 1.937, 4.061], [1.095, 6.245, 4.446], [8.903, 9.575, 9.507], [6.587, 2.089, 5.425], [1.017, 9.279, 6.191], [1.15, 6.68, 9.006], [6.317, 5.281, 3.002], [7.044, 8.509, 0.607], [4.033, 3.728, 0.277], [8.136, 9.315, 7.012], [8.586, 0.816, 1.893], [5.695, 0.974, 0.233], [1.507, 4.853, 4.051], [9.375, 1.358, 2.952], [7.41, 2.337, 7.887], [5.673, 6.436, 0.273], [0.999, 1.072, 3.029], [8.544, 8.884, 5.695], [5.197, 1.825, 5.289], [6.368, 9.757, 1.142], [9.455, 2.704, 5.027], [0.452, 8.6, 3.815], [6.655, 0.907, 3.343], [5.942, 7.641, 0.853], [7.41, 2.554, 6.479], [7.239, 0.518, 2.172], [0.776, 2.703, 0.256], [8.754, 3.478, 0.884]], "Si": [[4.861, 0.902, 3.741], [4.159, 9.677, 0.185], [4.095, 4.941, 7.458], [5.796, 2.855, 0.876], [2.09, 0.833, 4.628], [3.933, 8.738, 2.896], [1.532, 7.194, 1.771], [3.952, 9.466, 6.847], [4.157, 1.893, 7.546], [0.682, 5.74, 7.412], [1.896, 1.753, 1.443], [3.979, 5.667, 0.374], [2.666, 7.137, 5.302], [6.199, 1.092, 8.345], [1.86, 2.842, 8.566], [2.898, 7.058, 8.556], [1.99, 0.153, 8.791], [1.782, 4.455, 2.234], [1.308, 3.481, 5.3], [4.479, 2.97, 2.72]]}}, "structure_relaxed_by_dft": {"cubic_cell_side_angstrom": 9.871, "positions_angstrom": {"C": [[7.928, 5.919, 6.669], [2.142, 8.957, 1.975], [5.851, 5.63, 7.86], [0.602, 9.498, 7.578], [4.877, 4.64, 3.472], [8.765, 2.623, 8.376], [5.134, 8.727, 1.492], [6.551, 5.983, 9.062], [4.006, 7.103, 4.016], [8.697, 6.146, 5.456], [2.437, 9.141, 5.7], [8.811, 2.985, 6.131], [7.545, 8.164, 4.924], [5.837, 5.832, 5.342], [3.479, 8.867, 8.535], [4.465, 4.005, 5.959], [7.402, 1.713, 4.227], [8.836, 6.717, 3.029], [6.187, 8.234, 5.226], [6.537, 5.816, 6.652], [2.397, 0.106, 0.83], [2.906, 5.97, 1.896], [6.568, 6.212, 4.046], [8.307, 8.281, 0.228], [6.689, 9.496, 7.249], [0.418, 6.815, 0.265], [2.816, 2.343, 5.127], [8.763, 6.73, 0.392], [9.533, 3.186, 7.342], [3.622, 3.453, 8.688], [9.134, 9.517, 7.982], [1.01, 3.745, 7.234], [9.852, 8.97, 5.224], [7.994, 6.104, 9.06], [7.954, 6.779, 4.265], [0.419, 7.179, 3.319], [2.873, 6.272, 6.941], [8.674, 5.854, 7.857], [7.388, 3.883, 1.192], [8.308, 6.2, 1.862], [0.18, 6.053, 5.568], [7.197, 5.109, 1.988], [5.434, 7.101, 4.618], [0.23, 3.821, 1.141], [1.11, 9.458, 2.958], [9.168, 2.297, 9.782], [5.717, 9.027, 6.34], [4.109, 2.581, 5.811], [5.005, 4.707, 4.969], [8.949, 0.823, 0.399], [3.55, 5.737, 3.318], [3.057, 3.178, 1.562], [8.784, 2.01, 4.007], [1.134, 6.326, 4.454], [8.889, 9.561, 9.488], [6.645, 2.106, 5.397], [0.978, 9.266, 6.203], [1.136, 6.679, 8.995], [6.229, 5.269, 2.997], [7.028, 8.51, 0.571], [4.051, 3.705, 0.325], [8.105, 9.304, 7.0], [8.614, 0.818, 1.864], [5.703, 0.989, 0.23], [1.926, 5.036, 4.022], [9.404, 1.385, 2.921], [7.475, 2.341, 7.852], [5.678, 6.426, 0.28], [1.021, 1.088, 3.033], [8.509, 8.89, 5.68], [5.248, 1.842, 5.243], [6.381, 9.756, 1.139], [9.528, 2.793, 4.971], [0.429, 8.619, 3.804], [6.705, 0.893, 3.337], [5.943, 7.642, 0.842], [7.472, 2.574, 6.447], [7.274, 0.506, 2.156], [0.756, 2.715, 0.263], [8.725, 3.464, 0.881]], "Si": [[4.916, 0.841, 3.729], [4.156, 9.688, 0.195], [4.101, 4.948, 7.488], [5.753, 2.835, 0.908], [2.095, 0.824, 4.636], [3.902, 8.679, 2.898], [1.493, 7.216, 1.753], [3.935, 9.501, 6.878], [4.236, 1.91, 7.581], [0.686, 5.717, 7.408], [1.892, 1.75, 1.451], [3.983, 5.655, 0.398], [2.658, 7.23, 5.369], [6.237, 1.119, 8.337], [1.891, 2.778, 8.57], [2.901, 7.058, 8.593], [1.945, 0.135, 8.81], [1.766, 4.468, 2.164], [1.45, 3.576, 5.274], [4.411, 2.914, 2.789]]}}, "run_times": ["melt and quenches on learned NEPs in LAMMPS, and an anneal on PET-MAD-S 1.6, 6 runs (100 atoms): 5,521 to 5,740 s each on 4 vCPUs (AMD EPYC).", "r²SCAN+rVV10 relaxation in VASP, 5 runs (100 atoms): 312 to 666 s each on 16 vCPUs (AMD EPYC, Intel Xeon).", "r²SCAN response to a field in VASP, with no result, 3 runs: 44 to 2,708 s each on 16 vCPUs (AMD EPYC).", "r²SCAN+rVV10 elastic constants in VASP, 5 runs (100 atoms): 510 to 1,223 s each on 16 vCPUs (AMD EPYC).", "HSE06 levels in VASP, 4 runs (100 atoms): 52 to 89 s each on 16 vCPUs (AMD EPYC).", "r²SCAN optical spectrum in VASP, 4 runs (100 atoms): 320 to 391 s each on 16 vCPUs (AMD EPYC, Intel Xeon).", "r²SCAN response to a field in VASP (100 atoms): 2,124 s on 16 vCPUs (AMD EPYC).", "a step, with no result: 316 s on 16 vCPUs (AMD EPYC)."]}